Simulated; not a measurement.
{"property": "capture of carriers at a defect's level", "host": "monoclinic HfO₂", "formula": "HfO2", "space_group": "P2_1/c", "defect": "an interstitial Co", "symbol": "Co_i", "level": "(+3/+2)", "series": ["Capture at the levels of Co_i in monoclinic HfO₂", "Capture at the (+3/+2) level of Co_i in monoclinic HfO₂, alone and with a neighbouring defect", "Capture at the (+3/+2) level of interstitials in monoclinic HfO₂", "Capture at the (+3/+2) level of interstitial Co, in several hosts"], "method": "Every value is calculated by DFT, and not measured, in our plane-wave PAW DFT code. Each is under its method's name: the screened hybrid HSE06; DD-r²SCAN, which is r²SCAN with a share of 1/ε∞ = 0.22 of unscreened exact exchange; the middle-range hybrid HISS; or plain r²SCAN, whose gap is too narrow. The cell has 144 sites, on r²SCAN's lattice, with one mean-value k-point and smooth cutoffs centred on 510 eV (HSE06 and HISS) and 540 eV (DD-r²SCAN and r²SCAN). Each charge's start came from a search of many sites, shapes and spins in r²SCAN and HSE06. HSE06 relaxed those starts. To find two states that a downhill path joins, one charge's structure is then given the other charge and relaxed. Each method relaxed both states at those spins, and followed each along the line through the minima, with closed shells kept unpolarised. Lower electronic states were searched for at both minima's structures, and not at the other points. The points take a looser SCF tolerance than the default, which moved a test's energy by under 0.2 meV. Where the carrier leaves its orbital on the defect, the difference of the two curves is extended as a straight line. Levels have Kumagai and Oba's correction (Phys. Rev. B 89, 195205), and count from that method's own band edges. The ions beyond the cell are added, as a second vibration that a point charge displaces, to the relaxation energies, Huang–Rhys factors, light, barriers and cross-sections. Cross-sections follow Alkauskas, Yan and Van de Walle (Phys. Rev. B 90, 075202), on each method's anharmonic curves. All take HSE06's electron–phonon coupling with the bands within 26 meV of the edge, uncorrected for the cell's charge, and a point charge's Sommerfeld factor at HSE06's harmonic mean mass. That analysis is by our own code. There is no spin–orbit coupling, dispersion term, vibrational entropy or narrowing of the gap by vibrations.", "lab_check": {"result": "This kind missed most of the marks that were set before it was compared with measurements. Only its levels passed. The figures are HSE06's, mostly for Si, Ge and GaN, and no gate oxide or silicon nitride was checked.", "levels": "Passed in HSE06 and DD-r²SCAN, and missed in the other two. 55 of 57 were found, and missed by 0.13 eV on average (10% of the gap), and by up to 0.67. DD-r²SCAN's missed by 0.13, HISS's by 0.18 and r²SCAN's by 0.28. Differences within a host missed by 0.14 eV, which is 90% of their mean size, though those over 0.2 eV had the right sign in 93% of pairs. The only three in oxides (Ga₂O₃ and ZnO) were all about 0.4 eV too shallow (34 to 71% of their depth). HSE06's gaps of GaN and AlN are 8% too narrow, and the other hybrids' 5 to 16% too wide. Oxides' gaps may be further off.", "relaxation_energies": "Missed. 20 were too large by 0.17 eV on average (53% of the measured mean), as an offset and not a factor, and the other hybrids' were larger still. In GaN about 0.07 eV of that comes from how the measured ones are defined. Changes within a host were good to 28%, and those over 0.1 eV had the right sign in 96% of pairs. Ten phonon energies were 37% too low, largely as they leave out the ions beyond the cell.", "light": "Missed. All 16 energies were too low, by 0.45 eV on average (17%; DD-r²SCAN's missed by 12% and HISS's by 11%) and by up to 1.3 in ZnO, though changes over 0.2 eV within a host all had the right sign. Ten widths in GaN were within 11% on average, but their order was unreliable.", "cross_sections": "Missed badly. 30 of 44 got a value. The 16 that release under three times their relaxation energy were off by a median factor of 10, and by up to 10⁵. The other 14 were off by a median factor of about 6,000, and by up to 10¹⁰ or more, nearly all too low, as were all 7 at attractive centres.", "barriers": "Missed. The cross-sections' own had a value for only 11, which missed by 0.02 eV on average, or as much as their size. Of the 16 classical barriers on the curves, 8 were under 0.1 eV, and the rest were 0.12 to 2.3 eV. So a high barrier or a small cross-section here doesn't show that the real capture is slow."}, "known_error": "A random sample, of 69 levels of 25 defects, was repeated in HSE06 in a cell about twice as large, at one k-point. In gaps over 2 eV the levels moved by 0.3% of the gap on average, the relaxation energies by 1.5% of their mean and the barriers by 5% of theirs. In narrower gaps those were 1.3%, 7% and 27%, the last mostly in a few cases. Cross-sections typically moved under twofold, but at worst by over 10⁵ (in Ge). By the later, fuller set of those repeats, about one in nine distances between the minima, and one in seven Huang–Rhys factors, moved by 10% or more. Searching 26 crossings in all coordinates changed their barriers by about 20% of their mean, and lowered 5 by over 0.1 eV. In a small cell, VASP's HSE06 repeated 172 sums of the two relaxation energies to 0.3% of their mean in the wider gaps, and to 0.5% in the narrower. In one more it ended in another electronic state, and was 55% higher. A barrier that rests on an extended curve is rough. Searching 47 defects again, with three times the random moves, found a state that was over 0.1 eV lower at 5 of their 154 stable charges (3%), all in oxides.", "definitions": "Q is the mass-weighted distance along the straight line from the higher charge's minimum (x = 0) to the lower's (x = 1). A charge's relaxation energy is its energy at the other's structure above its own minimum. Its phonon energy is from the cell's curvature along Q about that minimum, and its Huang–Rhys factor counts the phonons in its relaxation. A barrier on the curves is the least classical energy at which the two states meet, with the carrier at its band's edge. Tunnelling or a crossing off the line can make a real activation energy far lower, and a repulsive centre's field adds to it. Marcus's is (released − λ)²/4λ, for the mean relaxation energy λ, where the two are within twofold. A capture is inverted if it releases more than the final charge's relaxation energy. Light's energies are vertical ones, between the level and that band's edge. They're given where they lie in the gap and both charges keep the carrier on the defect, and don't show that it glows. A width is at half height, for a Gaussian. It takes one vibration along the line for all those in the cell, and so is narrower than they would give wherever soft and stiff ones both take part. A cross-section is for direct capture by many phonons alone, into one final structure, and is the coefficient over √(3kT/m), with the density-of-states mass. It leaves out capture through excited or hydrogen-like states, other vibrations, Auger capture and light, so a real one can be far larger. The carrier is taken to be in its band, though many oxides trap holes by themselves. A host's atom between the sites, with an empty site beside it, has sometimes just swung aside by about 1 Å, with its bonds whole. A small v is a vacancy.", "notes_with_values_in_HSE06_unless_they_name_another_method": ["In this host HSE06 traps a hole with no defect, about 0.11 eV from its band's edge. So a defect binds one only by as much as its level is deeper than that.", "Some of these results are doubtful; see the notes after them."], "band_gap_eV": {"HSE06": 5.72, "DD-r²SCAN": 6.58, "HISS": 6.58, "r²SCAN": 4.59}, "level_above_valence_band_eV": {"HSE06": 1.04, "DD-r²SCAN": 1.51, "HISS": 1.32, "r²SCAN": 0.56}, "distance_between_the_minima_u½Å": {"HSE06": 1.87, "DD-r²SCAN": 1.91, "HISS": 1.88, "r²SCAN": 1.79}, "longest_move_of_an_atom_Å": {"HSE06": 0.06, "DD-r²SCAN": 0.07, "HISS": 0.06, "r²SCAN": 0.06}, "part_of_each_relaxation_energy_from_ions_beyond_the_cell_eV": 0.28, "states": [{"charge": 3, "net_spin_μB": 2, "structure_in_HSE06": "One Co lies between the sites, with 4 O at 1.81 to 1.83 Å and 2 Hf at 2.59 Å.", "relaxation_energy_eV": {"HSE06": 0.86, "DD-r²SCAN": 0.91, "HISS": 0.94, "r²SCAN": 0.76}, "phonon_energy_meV": {"HSE06": 38, "DD-r²SCAN": 38, "HISS": 40, "r²SCAN": 36}, "Huang_Rhys_factor": {"HSE06": 19.0, "DD-r²SCAN": 20.0, "HISS": 20.0, "r²SCAN": 17.0}}, {"charge": 2, "net_spin_μB": 1, "structure_in_HSE06": "One Co lies between the sites, with 4 O at 1.87 to 1.89 Å and 2 Hf at 2.53 Å.", "relaxation_energy_eV": {"HSE06": 0.88, "DD-r²SCAN": 0.93, "HISS": 0.96, "r²SCAN": 0.79}, "phonon_energy_meV": {"HSE06": 38, "DD-r²SCAN": 38, "HISS": 40, "r²SCAN": 36}, "Huang_Rhys_factor": {"HSE06": 19.0, "DD-r²SCAN": 20.0, "HISS": 20.0, "r²SCAN": 17.0}}], "electron_capture": {"reaction": "Co_i(+3) + e⁻ → Co_i(+2)", "centre": "attractive", "energy_released_eV": {"HSE06": 4.68, "DD-r²SCAN": 5.07, "HISS": 5.26, "r²SCAN": 4.02}, "barrier_on_the_curves_eV": {"HSE06": "over 2.5", "DD-r²SCAN": "over 2.5", "HISS": "over 2.5", "r²SCAN": "over 2.5"}, "Marcus's_barrier_eV": {"HSE06": "over 2.5", "DD-r²SCAN": "over 2.5", "HISS": "over 2.5", "r²SCAN": "over 2.5"}, "emitted_light_eV": {"HSE06": 3.8, "DD-r²SCAN": 4.15, "HISS": 4.3, "r²SCAN": 3.23}, "its_width_at_0_K_eV": {"HSE06": 0.51, "DD-r²SCAN": 0.52, "HISS": 0.53, "r²SCAN": 0.48}, "absorbed_light_that_frees_the_carrier_eV": {"HSE06": 5.54, "DD-r²SCAN": 5.98, "HISS": 6.19}, "doubts_on_the_cross_section": "In HSE06 the capture releases over three times its relaxation energy, where one vibration gives far too little, and other routes usually take over. The coupling along the line is very weak, as it is where symmetry forbids it, so other vibrations, or a band just past the edge, may carry the capture. An attractive centre often captures much faster through its hydrogen-like states.", "direct_multiphonon_cross_section_at_300_K_cm²": {"HSE06": "under 1e-24", "DD-r²SCAN": "under 1e-24", "HISS": "under 1e-24", "r²SCAN": "under 1e-24"}, "in_HSE06": {"coupling_eV_per_u½Å": 0.0001, "coupling_taken_at": "Co_i(+2)", "Sommerfeld_factor_at_300_K": 31.0}}, "hole_capture": {"reaction": "Co_i(+2) + h⁺ → Co_i(+3)", "centre": "repulsive", "energy_released_eV": {"HSE06": 1.04, "DD-r²SCAN": 1.51, "HISS": 1.32, "r²SCAN": 0.56}, "barrier_on_the_curves_eV": {"HSE06": 0.01, "HISS": 0.04, "r²SCAN": 0.01}, "Marcus's_barrier_eV": {"HSE06": 0.01, "DD-r²SCAN": 0.1, "HISS": 0.04, "r²SCAN": 0.01}, "emitted_light_eV": {"HSE06": 0.18, "DD-r²SCAN": 0.6, "HISS": 0.38}, "absorbed_light_that_frees_the_carrier_eV": {"HSE06": 1.92, "DD-r²SCAN": 2.43, "HISS": 2.28, "r²SCAN": 1.35}, "doubts_on_the_cross_section": "A point charge overstates the repulsion of so heavy or weakly screened a carrier.", "direct_multiphonon_cross_section_at_300_K_cm²": {"HSE06": 3.7e-20, "DD-r²SCAN": 4.4e-21, "HISS": 1.8e-20, "r²SCAN": 2.6e-20}, "its_range_among_the_hybrids_in_decades": 0.9, "in_HSE06": {"coupling_eV_per_u½Å": 0.021, "coupling_taken_at": "Co_i(+3)", "Sommerfeld_factor_at_300_K": 6.9e-06, "coefficient_at_300_K_cm³_per_s": 2.5e-13, "cross_section_cm²": {"150 K": 1e-21, "450 K": 1.9e-19}, "its_activation_energy_near_300_K_eV": 0.12}}, "agreement_between_methods": {"the_level_lies": {"in the gap's lower half": "HSE06, DD-r²SCAN, HISS and r²SCAN"}, "the_lower_barrier_on_the_curves_is": {"the hole's": "HSE06, DD-r²SCAN, HISS and r²SCAN"}, "the_electron's_capture_is": {"inverted": "HSE06, DD-r²SCAN, HISS and r²SCAN"}, "the_hole's_capture_is": {"inverted": "HSE06, DD-r²SCAN and HISS", "not inverted": "r²SCAN"}, "range_of_λ_among_the_hybrids_as_percent_of_its_mean": 9}, "atoms_in_HSE06": {"orbital_that_takes_the_carrier": "By Löwdin's projections at x = 0.5 and one k-point, which can make like atoms differ, it has 82% on Co1 (mostly d), and 0% on the half of the atoms that is furthest from the defect.", "bonds_and_near_distances_that_change_most_Å_from_+3_to_+2": ["Hf1–Co1 2.589 → 2.528", "Hf2–Co1 2.589 → 2.529", "O2–Co1 1.811 → 1.870", "O1–Co1 1.811 → 1.870", "Hf4–O3 2.284 → 2.228", "Hf3–O4 2.284 → 2.228"], "columns": "atom | place at x = 0, in Å from the defect's middle | move to x = 1, in Å | moments at x = 0 and 1, in μB | Bader charges likewise", "nearest_atoms": ["Co1 | 0.00 0.00 0.00 | 0.00 0.00 0.00 | 1.83 0.97 | 1.45 1.11", "O1 | 0.46 -1.57 -0.78 | 0.01 -0.06 -0.01 | 0.02 0.00 | -1.26 -1.32", "O2 | -0.46 1.57 0.78 | -0.01 0.06 0.01 | 0.02 0.00 | -1.26 -1.32", "O3 | 0.02 -0.79 1.65 | 0.00 -0.02 0.05 | 0.00 -0.01 | -1.27 -1.32", "O4 | -0.02 0.79 -1.65 | 0.00 0.02 -0.05 | 0.00 -0.01 | -1.27 -1.32", "O5 | -2.27 -1.21 0.13 | -0.03 -0.03 0.00 | 0.03 0.02 | -1.40 -1.41", "O6 | 2.27 1.21 -0.13 | 0.03 0.02 0.00 | 0.03 0.02 | -1.40 -1.41", "Hf1 | -1.94 0.23 1.70 | 0.06 -0.01 -0.03 | 0.01 0.00 | 2.72 2.71", "Hf2 | 1.94 -0.23 -1.69 | -0.06 0.01 0.03 | 0.01 0.00 | 2.72 2.71", "Hf3 | -0.81 0.16 -3.70 | 0.01 0.01 0.01 | 0.00 0.00 | 2.79 2.79", "Hf4 | 0.81 -0.16 3.70 | -0.01 -0.01 -0.01 | 0.00 0.00 | 2.79 2.79"]}, "curves_in_HSE06": {"columns": "x | Q in u½Å | the cell's energy in eV above its own minimum, of Co_i(+3) | of Co_i(+2). Brackets mark a point that the curve leaves out, as one charge's electrons are changing their state there or before it, and a dash one that wasn't obtained.", "points": ["-2.05 | -3.84 | 2.605 | 5.630", "-1.52 | -2.84 | 1.405 | 3.810", "-1.00 | -1.87 | 0.604 | 2.399", "-0.49 | -0.92 | 0.143 | 1.325", "0.00 | 0.00 | 0.000 | 0.595", "0.25 | 0.47 | 0.037 | 0.334", "0.50 | 0.93 | 0.146 | 0.148", "0.75 | 1.40 | 0.326 | 0.037", "1.00 | 1.87 | 0.575 | 0.000", "1.49 | 2.78 | 1.248 | 0.139", "2.01 | 3.76 | (2.167) | 0.598", "2.55 | 4.76 | (2.859) | 1.398", "3.11 | 5.82 | (3.938) | 2.597"]}, "host_crystal": {"primitive_cell_Å": ["5.1136 0.0000 -0.0068", "0.0000 5.1816 0.0000", "-0.8647 0.0000 5.2237"], "supercell_matrix": [[-1, 2, -1], [1, 2, 1], [2, -1, -1]], "nearest_image_Å": 12.4, "means_over_directions_in_r²SCAN": {"optical_permittivity": 4.55, "static_permittivity": 17.6, "mean_longitudinal_optical_phonon_meV": 83}, "masses_of_one_band_and_valley_in_HSE06": {"electron": {"density_of_states": 1.6, "harmonic_mean": 1.3}, "hole": {"density_of_states": 3.1, "harmonic_mean": 2.7}}}, "notes_on_the_results": {"notes_with_values_in_HSE06_unless_they_name_another_method": ["In DD-r²SCAN a second electron changes its orbital between the two states, so a real capture probably passes through an excited state."]}, "run_times": ["HSE06 relaxation and search for lower electronic states in our DFT code, 3 runs (145 atoms): 54 to 92 s each on one H200.", "HSE06 in our DFT code: both charges' relaxations, the points of both curves, and the searches for lower electronic states (145 atoms): 488 s on one H200.", "HSE06 relaxation of the perfect supercell, and band edges in the primitive cell, in our DFT code (144 atoms): 19 s on one H200.", "HSE06 electron–phonon couplings with the band edges in our DFT code (145 atoms): 291 s on one H200.", "DD-r²SCAN in our DFT code: both charges' relaxations, the points of both curves, and the searches for lower electronic states (145 atoms): 645 s on one H200.", "DD-r²SCAN relaxation of the perfect supercell, and band edges in the primitive cell, in our DFT code (144 atoms): 17 s on one H200.", "HISS in our DFT code: both charges' relaxations, the points of both curves, and the searches for lower electronic states (145 atoms): 585 s on one H200.", "HISS relaxation of the perfect supercell, and band edges in the primitive cell, in our DFT code (144 atoms): 49 s on one H200.", "r²SCAN in our DFT code: both charges' relaxations, the points of both curves, and the searches for lower electronic states (145 atoms): 3,400 s on 32 vCPUs (Intel Xeon).", "r²SCAN relaxation of the perfect supercell, and band edges in the primitive cell, in our DFT code (144 atoms): 20 s on 32 vCPUs (AMD EPYC)."]}